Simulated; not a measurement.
{"formula": "TmCd", "space_group": "Pm-3m", "property": "relaxed structure and formation energy", "method": {"name": "r²SCAN", "program": "our DFT code", "known_error": "On compounds of trivalent lanthanides with 4f in the core in our tests, it missed measured volumes by 1.5% and five formation enthalpies by 0.1 eV per atom on average. Its competing phases and elements may have used one too. Put on one zero, their energies agreed within 0.13 meV per atom in nine of ten, but about one magnetic run in fifty ended in another state."}, "notes": ["A learned potential took the relaxation's first steps, and DFT finished it. No distortion of lower symmetry was looked for, except any that an order of spins or orbitals brings, so the crystal may be unstable against one.", "The hull is built from a list of measured and predicted phases of these elements, in the same method. Most of those were relaxed by a learned potential and then loosely by DFT, which in a few left the potential's cell as it was.", "The states at the Fermi level are averaged over about 0.1 eV.", "Our list of phases has no other structure of this formula, so none was compared.", "Tm is calculated as trivalent, with its 4f electrons held in the core, so their moment and levels are left out. Its PAW file is pslibrary's, regenerated with an added f projector that was set by agreement with VASP."], "values": {"formation_energy_eV_per_atom": -0.365, "energy_above_hull_meV_per_atom": 0, "band_gap_eV": 0.0, "states_at_fermi_level_per_eV_per_atom": 0.67, "unenhanced_sommerfeld_coefficient_mJ_per_K2_per_mol_of_atoms": 1.59, "density_g_per_cm3": 9.47, "volume_Å3_per_atom": 24.67, "magnetic_order_without_4f_moments": "none", "dimensions_of_bonding": 3, "is_polar": false, "nearest_neighbours_Å": {"Tm–Cd": 3.18}, "neighbours": {"Tm": "8 Cd at 3.18 Å and 6 Tm at 3.67 Å", "Cd": "8 Tm at 3.18 Å and 6 Cd at 3.67 Å"}, "lowest_mixture_of_other_formulas": [{"formula": "Tm3Cd2", "space_group": "P4/mmm", "share_of_atoms": 0.625, "formation_energy_eV_per_atom": -0.273, "structure_is_from": "Alexandria"}, {"formula": "TmCd2", "space_group": "P6/mmm", "share_of_atoms": 0.375, "formation_energy_eV_per_atom": -0.336, "structure_is_from": "the Materials Project"}], "energy_above_that_mixture_meV_per_atom": -68}, "measured": ["Measured at an unlisted temperature: a = 3.645 Å (Dopovidi Akademii Nauk Ukrains'koi RSR, page 1025, 1966; COD 1524774). The relaxed volume is 1.9% larger.", "Measured: volume 24.21 Å³/atom (diffraction)."], "structure": {"cell": {"a": 3.668}, "sites": [["Tm", "1a", 0, 0, 0], ["Cd", "1b", 0.5, 0.5, 0.5]], "relaxed_in": "r²SCAN", "before_relaxation": {"source": "a measured one from the Crystallography Open Database", "space_group": "Pm-3m", "cell": {"a": 3.645}, "sites": [["Tm", "1a", 0, 0, 0], ["Cd", "1b", 0.5, 0.5, 0.5]]}}, "notes_on_the_results": {"notes": ["The formation energy is relative to hcp Tm (with weak ferromagnetic 5d moments in r²SCAN; another order or stacking of that metal may lie slightly lower) and hcp Cd.", "The relaxed crystal is itself among the listed phases, one from the Materials Project, and the Materials Project or the COD lists a sample in its space group.", "Formation energies here have false steps from one lanthanide to the next. The energy above the hull mostly cancels these steps. These calculations overstate the lanthanides' contraction. In our r²SCAN tests against measured cells, insulators' volumes were typically 2% too large with Pr or Nd and 1 to 2% too small with Dy to Tm, against 0.5% too large with Y, La or Lu.", "No lower state came from starting with parallel or opposed spins.", "In r²SCAN the crystal came out without moments, but a metal with much Tm can have a lower state with weak 5d moments, as the element has. Its formation energy, and any height above the hull, would then be slightly too high."]}, "run_times": {"relaxation_and_ground_state": ["The learned potential PET-OMat, first guess at the structure, which DFT may not use (2 atoms): 10 s on 4 vCPUs (Intel Xeon).", "Our DFT code, r²SCAN single point, 8 runs: from 3 s (2 atoms, 1,024 k-points, spin-polarised, light settings) to 7 s (2 atoms, 256 k-points, spin-polarised) on 4 vCPUs, summing to 38 s.", "Our DFT code, r²SCAN relaxation, 2 runs (2 atoms, 5 steps): 5 s (2,048 k-points) and 10 s (4,394 k-points) on 4 vCPUs.", "Our DFT code, r²SCAN single point with band energies (2 atoms, 864 k-points, bands at 176 k-points): 5 s on 4 vCPUs (Intel Xeon).", "Together these used 4.5 vCPU-minutes."]}}